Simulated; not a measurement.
{"formula": "VCrGe", "space_group": "Pnma", "property": "magnetic ground state among collinear orders", "method": {"name": "r²SCAN", "program": "dft", "known_error": "On metals of V to Ni other than oxides and halides in our tests, it told rightly whether a magnet has a net moment or is an antiferromagnet in 82 of 96, made strong magnets' net moments 14% too large on average, and gave moments to 13 of 22 that have no magnetic order. Its competing phases and elements may have used any of our builds. Put on one zero, their energies agreed within 0.13 meV per atom in nine of ten, but about one magnetic run in fifty ended in another state."}, "notes": ["The moments are spins alone, and a site's is that within a sphere whose radius is about 0.4 of its atom's shortest bond.", "Moments that are too large can reverse the polarisation's sign, as they do in iron.", "r²SCAN puts the magnetic metals Cr, Fe and Co too low in energy beside many of their compounds, so one that has been made can seem unstable, most of all where that element is among its competing phases.", "In our tests r²SCAN made most magnetic metals' net moments too large, a few by over half. A weak moment can be several times too large, and even a large one may not be real.", "r²SCAN's large moments on V or Cr made several metals' volumes over 5% too large in our tests."], "caution": "Some of these results are doubtful; see the notes after them.", "structure": {"cell": {"a": 5.351, "b": 4.047, "c": 7.862}, "sites": [["V", "4c", 0.0696, 0.25, 0.2327], ["Cr", "4c", 0.1897, 0.25, 0.5677], ["Ge", "4c", 0.1966, 0.25, 0.8925]], "relaxed_in": "r²SCAN", "starting_structure": "a guess, made by putting other elements into a known structure and scaling its cell"}, "values": {"magnetic_order": "ferrimagnetic", "kind_of_order_is_decided_in_this_method": true, "net_moment_μB_per_formula_unit": 1.03, "magnetisation_T": 0.28, "site_moments_μB": {"V": -1.69, "Cr": 2.75, "Ge": -0.05}, "spin_polarisation_at_fermi_level_percent": -21, "list_of_orders": [{"order": "the ground state's order (spins opposed in none of the V–V pairs at 2.69 Å, all of the Cr–V pairs at 2.71 Å and all at 2.73 Å)", "energy_meV_per_magnetic_atom": 0}, {"order": "spins opposed in all of the V–V pairs at 2.69 Å, all of the Cr–V pairs at 2.71 Å and all at 2.73 Å", "energy_meV_per_magnetic_atom": 68}, {"order": "spins opposed in half of the V–V pairs at 2.69 Å, half of the Cr–V pairs at 2.71 Å and all at 2.73 Å", "energy_meV_per_magnetic_atom": 90}]}, "ground_state": {"method": "r²SCAN", "program": "dft", "energy_above_hull_meV_per_atom": 60}, "notes_on_the_results": {"notes": ["By their coarse meshes of k-points, the list's energies can be several meV off.", "The polarisation is averaged over about 0.1 eV, and is negative since it favours the minority spin.", "The crystal's relaxation moved far from the starting structure.", "Spins are parallel out to 2.69 Å, and opposed in all of the Cr–V pairs at 2.71 Å and in all at 2.73 Å.", "This is the lowest state found from 59 collinear starts. The list's distances and energies, per V or Cr atom, are from rougher runs with fewer k-points, on the structure relaxed from parallel spins. Some spins of a parallel start turned over by themselves, so there is no relaxed parallel state to compare with. The list leaves out further states, from +105 up."]}}